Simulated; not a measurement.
{"formula": "RbFeMo2O8", "space_group": "P-3m1", "property": "the optical frequencies, with the atoms that move in each", "method": {"name": "lattice dynamics at Γ, starting from the crystal as relaxed in PBE0", "program": "our DFT code", "as_run": ["Our DFT code calculated the vibrations at Γ by perturbation theory in PBE0, for the relaxed crystal, in its magnetic order and averaged over that order's domains. The force constants come from a coarser k-mesh than usual, on which soft polar vibrations come out too soft."], "in_general": "The harmonic frequencies at the zone centre of the primitive cell are calculated in the ground state's own method and magnetic order, for a metal or an insulator. They leave out the longitudinal shift, anharmonicity and the rest of the zone, so they can't show that a crystal is stable. Against 15 or more crystals' measurements, r²SCAN's and HSE06's highest frequency was typically 2 or 3% off, more if soft. Our DFT code gives the force constants, or VASP the forces on displaced atoms, from which our own scripts take them. The scripts impose the crystal's symmetry and the acoustic sum rule, and find the modes."}, "notes": ["Our DFT code calculated the vibrations at Γ by perturbation theory in PBE0, for the relaxed crystal, in its magnetic order and averaged over that order's domains. The force constants come from a coarser k-mesh than usual, on which soft polar vibrations come out too soft."], "caution": "Some of these results are doubtful; see the notes after them.", "values": {"lowest_optical_vibration_at_Γ_in_cm⁻¹": null, "highest_vibration_at_Γ_without_the_longitudinal_shift_in_cm⁻¹": null}, "structure": {"cell": {"a": 5.695, "c": 7.7}, "sites": [["Rb", "1a", 0, 0, 0], ["Fe", "1b", 0, 0, 0.5], ["Mo", "2d", "1/3", "2/3", 0.276], ["O", "2d", "1/3", "2/3", 0.0544], ["O", "6i", 0.1629, 0.8371, 0.3468]], "relaxed_in": "PBE0", "starting_structure": "a calculated one from the Materials Project"}, "notes_on_the_results": {"notes": ["This tool's values are printed only as calculated, and are too unsure to count as results. It has a soft vibration that may be polar, which may need a finer k-mesh than is used for a cell of this size.", "Optical vibrations at Γ in cm⁻¹, each with the element that has the largest share of its kinetic energy: 32 (100% O), 40 (×2, 77% O), 53 (×2, 80% Rb), 85 (81% Rb), 136 (100% O), 138 (×2, 96% O), 143 (×2, 67% O), 158 (75% Mo), 225 (×2, 77% Fe), 261 (57% Fe), 303 (×2, 96% O), 346 (×2, 95% O), 353 (×2, 83% O), 368 (95% O), 370 (65% O), 373 (×2, 74% O), 778 (×2, 78% O), 808 (×2, 79% O), 902 (83% O), 987 (81% O), 1004 (97% O), 1014 (100% O). In a polar crystal these are the transverse frequencies.", "Each element's frequency in cm⁻¹, if one of its atoms moved in every primitive cell, all in step, with the other atoms held, as a root mean square over sites and directions: Rb 62, Fe 249, Mo 422 and O 525. The root mean square of all the frequencies at Γ, with the three acoustic ones as zero, is 468 cm⁻¹."]}, "run_times": {"this_calculation": ["Our DFT code, PBE0 DFPT Γ-point phonons with their ground state (24 atoms, 12 k-points, spin-polarised): 2.3 h on 32 vCPUs (Intel Xeon)."]}}